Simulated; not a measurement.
{"formula": "CaTiSiO5", "space_group": "C2/c", "property": "point defect", "of": {"defect": "Ti on Si's site"}, "method": {"name": "HSE06 supercell at one k-point, with the atoms held where r²SCAN left them after a search in PBEsol, and corrected for its size", "program": "VASP 6.6.1, with our DFT code for the band gap and the permittivities, and pydefect 0.10.1 for the correction", "known_error": "This sort of defect wasn't checked systematically, but donors' levels deeper than 0.1 eV were 0.3 eV from measured ones on average, and anion vacancies' 0.5 eV; it binds localised holes less deeply than our study in r²SCAN, by up to 2 eV in the widest gaps."}, "notes": ["Charges from +4 to −2 were calculated, in a supercell of 80 atoms whose images lie 9.9 Å apart. There, at one mean-value k-point, away from Γ, VASP relaxed 22 defect structures with PBEsol, and then, with r²SCAN, the best at each charge that the defect held. A relaxation stops, often at its first step in the second functional, once it is predicted to gain under 4 meV more in the first or 8 meV in the second, and that gain is counted. One that runs out of steps may have up to 50 meV left. The size correction (after Kumagai and Oba) uses a static permittivity of 13 to 191 by axis.", "Where Ti has a partly filled d or f shell, its levels are less sure, since its structures and spins come from semilocal functionals, and a hybrid too can misplace such a shell.", "Each charge's spin was chosen at a k-point that splits degenerate levels, and in PBEsol unless another came close there, so a higher one may be the true one. An electron that might trap itself beside it wasn't sought. Only the nearest neighbours are listed, so longer bonds may be left out.", "In such a compound of Ti, HSE06's gap may be too wide as well as too narrow, and the levels' depths err with it.", "The remaining notes are on the crystal's structure and ground state.", "A measured crystal that otherwise matches it is reported with a distortion to a lower symmetry, which the calculated one lacks.", "In a wide-gap oxide of Ti, V, Nb, Ta, Mo or W, the gap in r²SCAN is typically 0 to 15% below the measured edge of absorption, by our tests."], "caution": "Some of these results are doubtful; see the notes after them.", "structure": {"cell": {"a": 6.574, "b": 8.697, "c": 7.038, "beta": 113.81}, "sites": [["Ca", "4e", 0, 0.3296, 0.25], ["Ti", "4a", 0, 0, 0], ["Si", "4e", 0, 0.681, 0.25], ["O", "4e", 0, 0.0702, 0.25], ["O", "8f", 0.1013, 0.2125, 0.6169], ["O", "8f", 0.1853, 0.4352, 0.9102]], "relaxed_in": "r²SCAN", "starting_structure": "a calculated one from the Materials Project"}, "values": {"host_band_gap_eV": 4.69, "stable_charges": null, "transition_levels": [{"charges": "+4/+1", "above_valence_band_eV": null, "below_conduction_band_eV": null}, {"charges": "+1/0", "above_valence_band_eV": null, "below_conduction_band_eV": null}]}, "ground_state": {"method": "r²SCAN", "program": "our DFT code", "energy_above_hull_meV_per_atom": 0, "magnetic_order": "none"}, "notes_on_the_results": {"notes": ["VASP then ran HSE06 on six of the defect's structures and on the perfect cell, with the atoms held. Those are the states that were stable in r²SCAN or might become so, with any other spin that lay lowest in PBEsol but that neither of the two could hold, and the hybrid hasn't tested any other charge. The valence-band top is the perfect cell's highest level, moved by r²SCAN's step from its k-point to the true top, and the gap of 4.7 eV is HSE06's by our DFT code.", "The study in r²SCAN has these doubts. A hole traps itself beside it by 1.05 eV, and in the perfect crystal by 0.99 eV, so the defect hardly binds it, and the energy and levels at a charge of +1 aren't counted. The hybrid ran only on its structures, so a level beside a charge of +1 isn't settled here either.", "As the Fermi level rises through the gap, the defect's charge seems to go from +4 to +1, then 0. (+4/+1) isn't settled, and came out 0.70 eV above the valence-band top and 3.99 eV below the conduction-band bottom. It takes more than one electron at once (negative U), and there the charge +3 lies 0.20 eV higher and +2 lies 0.15 eV higher. (+1/0) isn't settled, and came out 1.03 eV above the valence-band top and 3.66 eV below the conduction-band bottom. No negative state was found to be stable in the gap.", "Counting from the valence-band top, the study from r²SCAN's energies, in the same gap, has (+4/+1) at 0.66 eV; (+1/0) at 1.05 eV. That study's energy at a charge of +1 isn't plain r²SCAN's, whose self-interaction tends to spread a carrier. The trapped hole's energy is taken from its orbital, as calculated in the same structure without that carrier. Not all of that study's levels are settled.", "At a charge of 0, it has 4 O at 1.81 to 1.83 Å, where Si had 4 O at 1.64 Å. At a charge of +1, with one unpaired electron and 74% of the atoms' spin on one O, it has 4 O at 1.81 Å, where Si had 4 O at 1.64 Å. At a charge of +4, with two unpaired electrons and 82% of the atoms' spin on three O, it has 5 O at 1.75 to 2.09 Å, where Si had 4 O at 1.64 Å, and lies 1.0 Å off the site, and one O atom has moved 1.5 Å off its site, and two O have formed a bond of 1.37 Å.", "At a charge of +3, HSE06 leaves a force of 2.2 eV/Å, net of any in the perfect cell, on an atom of a localised state that misses being stable by 0.20 eV, so that state might gain up to some tenths of an eV by relaxing. With self-interaction taken out, the study in r²SCAN traps a hole 1.05 eV from the valence-band top, at a charge of +1. Methods can differ by half an eV or more on such a carrier, even on one structure."]}, "run_times": {"this_property": ["Our DFT code, r²SCAN single point (16 atoms, 48 k-points): 8 s on 4 vCPUs (AMD EPYC).", "Our DFT code, HSE06 single point with band energies (16 atoms, 30 k-points, bands at 5 k-points): 61 s on 16 vCPUs (AMD EPYC).", "Our DFT code, r²SCAN single point with band energies (16 atoms, 120 k-points, bands at 4 k-points): 12 s on 4 vCPUs (AMD EPYC).", "Our DFT code, r²SCAN DFPT Γ-point phonons, permittivity and Born charges with their ground state (16 atoms, 48 k-points, further k-points of its own for the field's response): 27 s on 16 vCPUs (AMD EPYC).", "Our DFT code, r²SCAN DFPT Γ-point phonons with their ground state (16 atoms, 245 k-points): 56 s on 16 vCPUs (AMD EPYC).", "pydefect, finite-size charge corrections, 33 runs: 2 to 5 s each on 4 vCPUs, summing to 2.1 min.", "Its runs, timed or not, include those on the perfect crystal, and the semilocal search for the defect's structures."]}}